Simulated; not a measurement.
{"formula": "CaTaIr2", "space_group": "P4/mmm", "property": "Bader charges", "method": {"name": "r²SCAN, with Bader's analysis of the density", "program": "our DFT code", "known_error": "In our tests on over 100 crystals, our DFT code's and VASP's mean charges of an element differed by 0.01 e in the median, and by about 0.3 e at most, in perchlorates, where our DFT code's match a calculation with all the electrons."}, "notes": ["A Bader charge is not an oxidation state: in a salt it's usually smaller, and in an alloy it also counts how the atoms share the space.", "Our own script averages the atoms' charges, and gives any maximum of the density on a bond between two like atoms of a non-metal or metalloid to those atoms.", "Electrons between the atoms, as in an electride, count as an atom's unless the density has a maximum there.", "The values leave out spin–orbit coupling."], "values": {"mean_charges_e": {"Ca": 1.32, "Ta": 1.7, "Ir": -1.51}, "mean_basin_volumes_Å3": {"Ca": 12.9, "Ta": 11.8, "Ir": 24.3}}, "structure": {"cell": {"a": 3.131, "c": 7.473}, "sites": [["Ca", "1a", 0, 0, 0], ["Ta", "1b", 0, 0, 0.5], ["Ir", "2h", 0.5, 0.5, 0.2977]], "relaxed_in": "r²SCAN", "starting_structure": "a calculated one from the Alexandria database"}, "ground_state": {"method": "r²SCAN", "program": "our DFT code", "energy_above_hull_meV_per_atom": 71, "magnetic_order": "none"}, "run_times": {"this_property": ["Our DFT code, r²SCAN single point with Bader charges (4 atoms, 2,700 k-points): 24 s on 4 vCPUs (Intel Xeon)."]}}